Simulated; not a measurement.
{"formula": "La2ZnRhO6", "space_group": "P2_1/c", "property": "surface energy and work function", "of": {"face": "(1 1 -3)", "termination": "O, with 3 O at 0.43 Å beneath it as cut"}, "method": {"name": "r²SCAN on a slab", "program": "dft", "known_error": "In our r²SCAN tests on four faces of Fe and Ni, work functions were 0.25 to 1.0 eV too low, and Fe's mean surface energy matched measurement; other magnets' are untested."}, "notes": ["The slab was started in the crystal's magnetic order, and no other was tried at the face.", "The surface stress is rough: in our test on one face of a metal, it went from 0.8 to 1.9 N/m with the mesh and the thickness.", "The moments are sizes, for each element's outermost atoms, however deep those lie. Each is within a sphere whose radius is about 0.4 of its atom's shortest bond, so a change in that bond at the face changes the value by that alone.", "The cut isn't flat, but goes round some atoms.", "The cut breaks 13.4 La–O (2.42 to 2.78 Å), 6.7 Zn–O (2.06 to 2.11 Å) and 2.2 Rh–O (1.98 Å) bonds per nm², for the two new faces together.", "The slab is bare and stoichiometric. A learned potential (PET-OMat) chose its cut and starting positions, from which r²SCAN relaxed it. A reconstruction may have been missed, and no other thickness was tried.", "The remaining notes are on the crystal's structure and ground state.", "r²SCAN can choose the wrong magnetic order, or give one to a crystal that really has none."], "caution": "The crystal's structure or ground state is in some doubt; see the notes after the results.", "structure": {"cell": {"a": 5.586, "b": 5.672, "c": 9.612, "beta": 125.11}, "sites": [["La", "4e", 0.2369, 0.0471, 0.7486], ["Zn", "2a", 0, 0, 0], ["Rh", "2d", 0.5, 0, 0.5], ["O", "4e", 0.1604, 0.2066, 0.4527], ["O", "4e", 0.2572, 0.7153, 0.4559], ["O", "4e", 0.3394, 0.0186, 0.2549]], "relaxed_in": "r²SCAN", "starting_structure": "a measured one from the Crystallography Open Database", "slab": {"atoms": 80, "thickness_A": 11.2, "surface_cell": {"a": 7.96, "b": 11.22, "gamma": 89.6}}}, "values": {"surface_energy_J_per_m2": 1.25, "work_function_eV": 4.93, "tensile_surface_stress_averaged_over_directions_N_per_m": 0.7, "outer_atoms_move_out_from_slab_middle_A": {"O": -0.18}, "moment_within_spheres_of_topmost_atoms_μB": {"Rh": {"least": 0.47, "greatest": 0.78}}, "their_moment_within_spheres_in_the_crystal_μB": {"Rh": 0.52}}, "ground_state": {"method": "r²SCAN", "program": "dft", "energy_above_hull_meV_per_atom": 0, "magnetic_order": "ferromagnetic", "kind_of_order_is_decided_in_this_method": false}, "notes_on_the_results": {"notes": ["Another cut of this face gives 1.26 J/m².", "The remaining notes are on the crystal's structure and ground state.", "The magnetic order is undecided, since the lowest states are too close to rank with confidence.", "The gap depends on the order: in r²SCAN and on the same k-points, another state, with opposed spins and no net moment, has a gap of 0.30 eV.", "Without a U, the gap in r²SCAN of a compound with moments on an open d shell can be several times too narrow.", "The ground state leaves out spin–orbit coupling, which is strong on Rh, and can change or remove the moments, and with them the order and any gap."]}, "run_times": {"this_property": ["The learned potential PET-OMat, first guess at the structure, which DFT may not use (20 atoms): 9 s on 4 vCPUs (AMD EPYC).", "The learned potential PET-OMat, screening and relaxations of candidate slabs, 3 runs (at most 96 atoms): from 2.0 min (1 face) to 6.5 min (14 faces) on 16 vCPUs (AMD EPYC), summing to 11 min.", "r²SCAN relaxation in a fixed cell, 4 runs (spin-polarised, cell with vacuum): from 4.9 min (40 atoms, 35 k-points, 14 steps) to 7.8 min (80 atoms, 20 k-points, 9 steps) on 16 vCPUs (AMD EPYC), summing to 24 min.", "r²SCAN relaxation in a fixed cell (40 atoms, 35 k-points, spin-polarised, cell with vacuum, 8 steps): 11 s on one H100 GPU.", "r²SCAN single point, 7 runs (spin-polarised): from 46 s (20 atoms, 840 k-points) to 5.4 min (40 atoms, 100 k-points, cell with vacuum) on 16 vCPUs, summing to 18 min.", "r²SCAN single point (80 atoms, 35 k-points, spin-polarised, cell with vacuum): 10 s on one H100 GPU.", "r²SCAN single point with band energies, 2 runs (40 atoms, 70 k-points, bands at 29 k-points, spin-polarised, cell with vacuum): 4.9 to 6.0 min each on 16 vCPUs (AMD EPYC).", "Together these used 17 vCPU-hours and 20 s of an H100.", "These runs were for 5 cuts of its faces together."]}}